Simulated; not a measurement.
{"formula": "ScZrCoRu", "space_group": "F-43m", "property": "orbital make-up of the electronic states", "method": {"name": "r²SCAN, with Löwdin's projections of the states", "program": "our DFT code", "known_error": "In our tests on 61 crystals, our DFT code and VASP agreed within 0.05 eV on a centre and 1 point on a share nine times in ten, but another choice of orbitals often changes a share by 10 to 60% of itself, and typically moves a centre by 0.1 eV, or by 0.3 for an early metal's d and 0.7 for a metal's p."}, "notes": ["Our DFT code projects the states on free atoms' orbitals, made orthogonal by Löwdin's method, and our own script averages over energy, so counts and shares are approximate.", "A shell's centre is the mean energy of the middle 80% of its filled states, over all its element's atoms, and its marks are the means around their 10% and 90% points. Its count includes its share of the bonds, so a formally empty shell has one too.", "Energies are from the Fermi level, and states are counted down to −12 eV, or −17 for Sc 3d and Zr 4d. A shell may have gaps between its marks, so its centre is a mean and needn't be a level. Weight in a distant band can pull a mark far out, and the centre too.", "Densities of states are of both spins, and are converged to about 5%, except beside narrow peaks and in dips. Those at the Fermi level are averaged over about 0.1 eV, so beside a steep edge they take in its tail.", "The rest of the states lies in shells that aren't named, such as most elements' outer s, or in no orbital, as between the atoms. Most metals' empty p shells aren't projected on, so their neighbours' counts and shares take in part of that weight.", "The d shell of Sc is wide enough to take in part of the neighbours' states, so its weight in the filled states and at the Fermi level can be too high.", "The remaining notes are on the crystal's structure and ground state.", "r²SCAN puts the magnetic metals Cr, Fe and Co too low in energy beside many of their compounds, so one that has been made can seem unstable, most of all where that element is among its competing phases.", "r²SCAN can give a metal moments that are too large, or that the real one lacks, and can choose the wrong order."], "structure": {"cell": {"a": 6.407}, "sites": [["Sc", "4a", 0, 0, 0], ["Zr", "4b", 0.5, 0.5, 0.5], ["Co", "4c", 0.25, 0.25, 0.25], ["Ru", "4d", 0.75, 0.75, 0.75]], "relaxed_in": "r²SCAN", "starting_structure": "a calculated one from the Alexandria database"}, "values": {"filled_shells": {"Sc 3d": {"electrons_per_atom": 1.9, "centre_eV": -2.14, "lower_mark_eV": -3.8, "upper_mark_eV": -0.8}, "Zr 4d": {"electrons_per_atom": 3.1, "centre_eV": -2.42, "lower_mark_eV": -3.9, "upper_mark_eV": -0.8}, "Co 3d": {"electrons_per_atom": 7.8, "centre_eV": -1.97, "lower_mark_eV": -3.4, "upper_mark_eV": -1.0}, "Ru 4d": {"electrons_per_atom": 7.5, "centre_eV": -2.38, "lower_mark_eV": -3.6, "upper_mark_eV": -1.2}}, "states_at_the_fermi_level_per_eV_per_atom": 0.32, "mean_states_per_eV_per_atom_in_ranges_from_the_fermi_level": {"−1.5 to 0 eV": 1.04, "−0.3 to 0 eV": 0.25, "0 to 0.3 eV": 0.39, "0 to 1.5 eV": 0.61}, "shares_at_the_fermi_level_percent": {"Zr 4d": 23, "Ru 4d": 18, "Sc 3d": 14, "Co 3d": 14, "the rest": 32}, "states_at_the_fermi_level_per_eV_per_atom_of_its_element": {"Sc 3d": 0.18, "Zr 4d": 0.29, "Co 3d": 0.17, "Ru 4d": 0.23}}, "ground_state": {"method": "r²SCAN", "program": "our DFT code", "energy_above_hull_meV_per_atom": 11, "magnetic_order": "antiferromagnetic"}, "notes_on_the_results": {"notes": ["Within 1.5 eV of the Fermi level the density of states, per eV and atom and averaged over about 0.1 eV, is highest (1.96) at −1.00 eV. Within 1.5 eV of the Fermi level it is lowest (0.19) at −0.25 eV."]}, "run_times": {"this_property": ["Our DFT code, r²SCAN single point with density of states (8 atoms, 384 k-points, 2,475-point k-mesh for the density of states, spin-polarised): 76 s on 16 vCPUs (Intel Xeon)."]}}